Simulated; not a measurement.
{"formula": "La2Ni4AsP3", "space_group": "P-4m2", "property": "band gap", "method": {"name": "HSE06, without phonons or spin–orbit coupling", "program": "dft", "known_error": "In our tests HSE06 closed several narrow gaps, of up to 0.3 eV, and an optical one of 0.75 eV. A zero can also be false where the real crystal has a lower symmetry."}, "structure": {"cell": {"a": 4.131, "c": 9.255}, "sites": [["La", "2g", 0, 0.5, 0.2457], ["Ni", "1a", 0, 0, 0], ["Ni", "1b", 0.5, 0.5, 0], ["Ni", "2g", 0, 0.5, 0.618], ["As", "1c", 0.5, 0.5, 0.5], ["P", "1d", 0, 0, 0.5], ["P", "2g", 0, 0.5, 0.8746]], "relaxed_in": "r²SCAN", "starting_structure": "a calculated one from the Alexandria database"}, "values": {"band_gap_eV": 0.0}, "ground_state": {"method": "r²SCAN", "program": "dft", "energy_above_hull_meV_per_atom": 63, "band_gap_eV": 0.0, "magnetic_order": "none"}, "run_times": {"this_property": ["HSE06 single point with band energies (10 atoms, 147 k-points, bands at 10 k-points): 42 s on 16 vCPUs (AMD EPYC)."]}}